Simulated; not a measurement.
{"formula": "Co2TiSi", "space_group": "Fm-3m", "property": "relaxed structure and ground state", "method": {"name": "LAK", "program": "VASP 6.6.1", "in_general": "The crystal is relaxed with density functional theory in VASP, a plane-wave PAW code, using LAK, a meta-GGA functional, with spin. DFT starts from a learned potential's guess (PET-MAD or PET-OMat) where that lies near the starting structure, and from the starting structure too where the guess goes far. A few collinear magnetic orders are tried wherever a moment survives, and the relaxation keeps the starting symmetry unless such an order lowers it. All this is at 0 K, for perfectly ordered crystals, without zero-point energy, spin–orbit coupling, a Hubbard U or long-range dispersion forces. VASP gives the energies, forces and stresses, and our own optimiser moves the atoms and the cell, with the stress corrected for the finite cutoff."}, "values": {"volume_Å3_per_atom": 12.13, "density_g_per_cm3": 6.63, "formation_energy_eV_per_atom": -0.537, "band_gap_eV": 0.0, "magnetic_order": "ferromagnetic", "net_spin_moment_μB_per_formula_unit": 2.0, "largest_atomic_spin_moment_μB": 1.35}, "structure": {"cell": {"a": 5.79}, "sites": [["Co", "8c", 0.25, 0.25, 0.25], ["Ti", "4a", 0, 0, 0], ["Si", "4b", 0.5, 0.5, 0.5]], "relaxed_in": "LAK", "starting_structure": "a calculated one from the Materials Project", "before_relaxation": {"space_group": "Fm-3m", "cell": {"a": 5.716}, "sites": [["Co", "8c", 0.25, 0.25, 0.25], ["Ti", "4a", 0, 0, 0], ["Si", "4b", 0.5, 0.5, 0.5]]}}, "notes_on_the_results": {"notes": ["Relaxed Co₂TiSi: space group Fm-3m, 4 atoms in the primitive cell, 12.13 Å³ per atom, 6.63 g/cm³", "Neighbours: Co has 4 Si at 2.51 Å, 4 Ti at 2.51 Å and 6 Co at 2.90 Å. Ti has 8 Co at 2.51 Å and 6 Si at 2.90 Å. Si has 8 Co at 2.51 Å and 6 Ti at 2.90 Å.", "Formation energy: −0.537 eV per atom, from ferromagnetic fcc Co (space group Fm-3m; LAK puts this form 66 meV per atom lower than hcp Co), ω-Ti (space group P6/mmm, ferrimagnetic in LAK, unlike the real metal; LAK puts this form 16 meV per atom lower than hcp Ti) and Si (space group Fd-3m).", "Magnetism: ferromagnetic, with a net moment of 2.00 μB per formula unit (μ₀M = 0.480 T). The moments within atomic spheres, whose radii are about 0.4 of each atom's shortest bond and so grow with it, are Co 1.35, Ti −0.32, Si 0.03 μB. The opposed moments on Ti are too small to count in the order's name, and over 0.5 μB they would make it ferrimagnetic.", "This is the lowest state found from nine collinear starts. On the structure relaxed from parallel spins, rougher runs with fewer k-points give the states these energies in meV per Co, by the share of Co–Co pairs that are opposed: parallel, 0; 1/6 at 2.90 Å, +66; 1/3 at 2.90 Å, +144; half at 2.90 Å, +161; all at 2.90 Å, +442. With each relaxed and with the full k-points, the best other state of short period lies 137 meV per Co higher. An order that turns over less often, as with two layers up and two down, or unevenly, as with one spin in four, lies closer to parallel spins, at +58 meV per Co with the full k-points, but isn't counted as the best other state. The list leaves out further states, from +194 up.", "Band gap (LAK): none, so it is a metal. Its electrons could fill whole bands, but these overlap the next by at least 0.73 eV. The density of states at the Fermi level, averaged over about 0.1 eV, is 0.19 per eV per atom. Its spin polarisation is 100%, in favour of the majority spin. It is a half-metal: the minority spin has a gap of 1.25 eV, with the Fermi level 0.50 eV above the gap's lower edge."]}, "run_times": {"this_calculation": ["VASP, LAK single point, 10 runs (light settings): from 55 s (4 atoms, 8×8×8 k-mesh) to 27 min (16 atoms, 128 k-points, spin-polarised) on 4 vCPUs (AMD EPYC), summing to 67 min.", "VASP, LAK single point, 3 runs (spin-polarised): from 6.8 min (8 atoms, 500 k-points) to 38 min (16 atoms, 256 k-points) on 16 vCPUs, summing to 55 min.", "The learned potential PET-OMat, finite-difference Hessian to precondition DFT's relaxation, 6 runs: from 7 s (4 atoms) to 9 s (8 atoms) on 4 vCPUs (AMD EPYC), summing to 49 s.", "VASP, LAK relaxation (4 atoms, 432 k-points, spin-polarised, 4 steps): 5.9 min on 4 vCPUs (AMD EPYC).", "VASP, LAK relaxation, 5 runs (spin-polarised): from 4.6 min (4 atoms, 13×13×13 k-mesh, 3 steps) to 28 min (16 atoms, 100 k-points, 5 steps) on 16 vCPUs, summing to 90 min.", "VASP, LAK single point with band energies (4 atoms, 13×13×13 k-mesh, bands at 107 k-points, spin-polarised): 6.0 min on 16 vCPUs (AMD EPYC).", "Together these used 45 vCPU-hours."]}}